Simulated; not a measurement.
{"formula": "Be2Ge2AsP3", "space_group": "C2", "property": "point defect", "of": {"defect": "P vacancy", "site": ["P", "2b", 0, 0.7838, 0.5]}, "method": {"name": "r²SCAN supercell at one k-point, searched from several starting structures in PBEsol, corrected for its size, and set against HSE06's band edges", "program": "VASP 6.6.1, with our DFT code for the band edges and the permittivity, and pydefect 0.10.1 for the correction", "known_error": "Seven anion vacancies' levels were 0.6 eV from measured ones on average; formation energies were 0.5 eV off for Schottky and Frenkel pairs, nearly all in halides, and a like calculation of neutral oxygen vacancies was 0.8 eV off."}, "structure": {"cell": {"a": 11.739, "b": 5.235, "c": 5.241, "beta": 116.47}, "sites": [["Be", "4c", 0.1283, 0, 0.87], ["Ge", "4c", 0.1265, 0.513, 0.3815], ["As", "2a", 0, 0.2265, 0], ["P", "2b", 0, 0.7838, 0.5], ["P", "4c", 0.2499, 0.2571, 0.7739]], "relaxed_in": "r²SCAN", "starting_structure": "a calculated one from the Open Quantum Materials Database"}, "values": {"host_band_gap_eV": 1.48, "stable_charges": [1, 0, -1], "transition_levels": [{"charges": "+1/0", "above_valence_band_eV": 0.65, "below_conduction_band_eV": 0.83}, {"charges": "0/-1", "above_valence_band_eV": 1.03, "below_conduction_band_eV": 0.45}], "formation_energy_with_fermi_level_at_valence_band_top_eV": {"+1": 1.27, "0": 1.92, "-1": 2.95}, "formation_energy_with_fermi_level_in_mid_gap_eV": 1.92, "growth_for_these_energies": {"favours_the_defect": "most", "chemical_potentials_from_elements_at_0_K_eV": {"P": -0.61}, "in_equilibrium_with": ["elemental Ge", "solid BeGeP₂ from the Materials Project", "solid Be₃P₂ (structure by analogy)"]}, "opposite_growth": {"chemical_potentials_from_elements_at_0_K_eV": {"P": -0.21}, "in_equilibrium_with": ["solid BeGeAs₂ from the Materials Project", "solid GeAs₂ from the Materials Project", "solid BeP₂ from the Materials Project"], "adds_to_formation_energy_eV": 0.4}, "unpaired_electrons": {"+1": 0, "0": 1, "-1": 0}, "capture_of_a_carrier": {"charge_before": 1, "captures": "electron", "zero_phonon_line_eV": 0.83, "relaxation_energy_eV": 0.16, "mean_phonon_energy_meV": 36, "huang_rhys_factor": 4.4, "classical_barrier_to_nonradiative_capture_eV": 0.7, "emission_peak_if_radiative_eV": 0.67, "emission_width_at_300_K_eV": 0.23}}, "ground_state": {"method": "r²SCAN", "program": "our DFT code", "energy_above_hull_meV_per_atom": 4, "magnetic_order": "none"}, "notes_on_the_results": {"notes": ["Charges from +3 to −1 were calculated, in a supercell of 48 atoms whose images lie 9.8 Å apart. There, at one mean-value k-point, away from Γ, VASP relaxed 13 defect structures with PBEsol, and then, with r²SCAN, the best at each charge that the defect held. A relaxation stops, often at its first step in the second functional, once it is predicted to gain under 4 meV more in the first or 8 meV in the second, and that gain is counted. One that runs out of steps may have up to 50 meV left. The size correction (after Kumagai and Oba) uses a static permittivity of 11.0 to 11.3 by axis. Of two sites it is on the one that is lowest at a charge of +3, by 0.03 eV in PBEsol. Its other charges were started only there, and on another site its levels may differ.", "Aligned by the mean electrostatic potential, HSE06's valence-band top lies 0.26 eV below r²SCAN's, and its conduction-band bottom 0.17 eV above r²SCAN's, whose gap is 1.04 eV with the supercell's settings. Unless it is said below, a deep level stays put while those edges move, so its depth changes by that edge's shift.", "At a charge of +1, its 2 nearest Be (at first 2.17 Å away) move about 0.3 Å outwards, and its 2 nearest Ge (at first 2.33 Å away) move about 0.25 Å inwards. At a charge of 0, with one unpaired electron and 60% of the atoms' spin on two Ge and two P, its 2 nearest Be (at first 2.17 Å away) move about 0.25 Å outwards, and its 2 nearest Ge (at first 2.33 Å away) move about 0.3 Å inwards. At a charge of −1, its 2 nearest Be (at first 2.17 Å away) move about 0.15 Å outwards, and its 2 nearest Ge (at first 2.33 Å away) move about 0.35 Å inwards.", "These energies put the crystal 4 meV per atom above its competing phases of other formulas, which is within the functional's error, so it is taken as level with them, which narrows the chemical potentials' range or fixes them.", "At a charge of +1 the defect can capture an electron from the conduction-band bottom, which frees 0.83 eV. The atoms then move, by 1.8 amu^½ Å in mass-weighted distance, and give 0.16 eV to phonons, so the emission peaks at 0.67 eV. By the forces that set off that motion, the phonons' mean energy is 36 meV, and so the Huang–Rhys factor is 4.4. That makes the band 0.18 eV wide at half its height in the cold, and 0.23 eV at 300 K. The two states' parabolas cross 0.70 eV up, which is the classical barrier to capture without light. Any error in HSE06's gap passes into these energies. Stiff modes rule the phonons' mean energy, so the Huang–Rhys factor is a lower bound. In our tests in GaN, this method's emission peaks were 0.15 to 0.9 eV too low.", "The remaining notes are on the crystal's structure and ground state.", "At its size, the gap in r²SCAN is typically 20 to 40% too narrow, by our tests, and can be under half the real one."]}, "run_times": {"this_property": ["Our DFT code, r²SCAN single point, 2 runs (8 atoms): 6 s (72 k-points) and 11 s (245 k-points) on 4 vCPUs (AMD EPYC).", "Our DFT code, HSE06 single point with band energies (8 atoms, 5×5×5 k-mesh, bands at 3 k-points): 60 s on 16 vCPUs (AMD EPYC).", "Our DFT code, r²SCAN single point with band energies (8 atoms, 128 k-points, bands at 4 k-points): 6 s on 4 vCPUs (AMD EPYC 9R45).", "Our DFT code, r²SCAN DFPT Γ-point phonons, permittivity and Born charges with their ground state (8 atoms, 147 k-points, 9×9×9 k-mesh for the density and further k-points of its own for the field's response): 51 s on 16 vCPUs (AMD EPYC).", "pydefect, finite-size charge corrections, 13 runs: 2 to 3 s each on 4 vCPUs (AMD EPYC), summing to 29 s.", "Its runs, timed or not, include those on the perfect crystal, and any on an element, but not those behind its hull of competing phases."]}}